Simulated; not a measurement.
{"formula": "TmMnGe", "space_group": "P-62m", "property": "surface energy and work function", "of": {"face": "(1 0 -1 0)", "terminations": ["Tm, with Ge at 0.48 Å beneath it as cut", "Tm, with Ge at 0.46 Å beneath it as cut"]}, "method": {"name": "r²SCAN on a slab", "program": "our DFT code", "known_error": "In our r²SCAN tests on four faces of Fe and Ni, work functions were 0.25 to 1.0 eV too low, and Fe's mean surface energy matched measurement; other magnets' are untested."}, "notes": ["The slab was started in the crystal's magnetic order, and no other was tried at the face.", "The surface stress is rough: in our test on one face of a metal, it went from 0.8 to 1.9 N/m with the mesh and the thickness.", "The moments are sizes, for each element's outermost atoms, however deep those lie. Each is within a sphere whose radius is about 0.4 of its atom's shortest bond, so a change in that bond at the face changes the value by that alone.", "The cut breaks 14.0 Tm–Ge (2.91 to 2.93 Å), 14.0 Tm–Mn (3.14 to 3.17 Å), 14.0 Tm–Tm (3.57 to 3.69 Å) and 7.0 Mn–Ge (2.67 to 2.70 Å) bonds per nm², for the two new faces together.", "The slab's two sides differ, so its energy and stress are their means, and any pair of numbers is in the order of the terminations.", "The slab is bare and stoichiometric. A learned potential (PET-OMat) chose its cut and starting positions, from which r²SCAN relaxed it, with its middle held. A reconstruction may have been missed, and no other thickness was tried.", "The remaining notes are on the crystal's structure and ground state.", "A real form can lie above another if it is made at high pressure or temperature. DFT can also misrank two forms, as r²SCAN puts rutile above anatase, and hcp Co above bcc.", "Tm is calculated as trivalent, with its 4f electrons held in the core, so their moment and levels are left out. Its PAW file is pslibrary's, regenerated with an added f projector that was set by agreement with VASP.", "r²SCAN can give a metal moments that are too large, or that the real one lacks, and can choose the wrong order.", "r²SCAN's large moments on Mn made several metals' volumes over 5% too large in our tests."], "caution": "The crystal's structure or ground state is in some doubt; see the notes after the results.", "structure": {"cell": {"a": 6.958, "c": 4.096}, "sites": [["Tm", "3f", 0.416, 0, 0], ["Mn", "3g", 0.7626, 0, 0.5], ["Ge", "1a", 0, 0, 0], ["Ge", "2d", "1/3", "2/3", 0.5]], "relaxed_in": "r²SCAN", "starting_structure": "a measured one from the Crystallography Open Database", "slab": {"atoms": 18, "thickness_A": 12.0, "surface_cell": {"a": 4.1, "b": 6.98, "gamma": 90.0}}}, "values": {"mean_surface_energy_J_per_m2": 1.53, "work_function_eV": [2.89, 3.21], "mean_tensile_surface_stress_averaged_over_directions_N_per_m": 0.7, "outer_atoms_move_out_from_slab_middle_A": [{"Tm": -0.06}, {"Tm": -0.04}], "moment_within_spheres_of_topmost_atoms_μB": [{"Mn": 4.18}, {"Mn": 4.21}], "their_moment_within_spheres_in_the_crystal_μB": [{"Mn": 3.68}, {"Mn": 3.74}]}, "ground_state": {"method": "r²SCAN", "program": "our DFT code", "energy_above_hull_meV_per_atom": 13, "magnetic_order_without_4f_moments": "antiferromagnetic"}, "notes_on_the_results": {"notes": ["Another cut of this face gives 1.51 J/m², as the mean of its two sides.", "The remaining notes are on the crystal's structure and ground state.", "The crystal lies 13 meV per atom above another structure of this formula, a measured one (COD 1533959) in space group Pnma.", "In its magnetic order, a distortion strains the crystal by up to 1.4% and shifts atoms by up to 0.04 Å, which is averaged out in the structure that is given."]}, "run_times": {"this_property": ["The learned potential PET-OMat, first guess at the structure, which DFT may not use (18 atoms): 6 s on 4 vCPUs (AMD EPYC).", "The learned potential PET-OMat, screening and relaxations of candidate slabs, 4 runs (at most 96 atoms): from 23 s (1 face) to 2.3 min (9 faces) on 16 vCPUs, summing to 4.7 min.", "Our DFT code, r²SCAN relaxation in a fixed cell, 4 runs (spin-polarised, cell with vacuum): from 38 s (18 atoms, 54 k-points, 5 steps) to 14 min (54 atoms, 18 k-points, 7 steps) on 16 vCPUs, summing to 23 min.", "Our DFT code, r²SCAN single point, 7 runs (spin-polarised): from 64 s (18 atoms, 112 k-points, cell with vacuum) to 11 min (54 atoms, 40 k-points, cell with vacuum) on 16 vCPUs, summing to 34 min.", "Together these used 16 vCPU-hours.", "These runs were for 4 cuts of its faces together."]}}